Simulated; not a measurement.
{"formula": "ScAuAl", "space_group": "P-62c", "property": "orbital make-up of the electronic states", "method": {"name": "r²SCAN, with Löwdin's projections of the states", "program": "our DFT code", "known_error": "In our tests on 61 crystals, our DFT code and VASP agreed within 0.05 eV on a centre and 1 point on a share nine times in ten, but another choice of orbitals often changes a share by 10 to 60% of itself, and typically moves a centre by 0.1 eV, or by 0.3 for an early metal's d and 0.7 for a metal's p."}, "notes": ["Our DFT code projects the states on free atoms' orbitals, made orthogonal by Löwdin's method, and our own script averages over energy, so counts and shares are approximate.", "A shell's centre is the mean energy of the middle 80% of its filled states, over all its element's atoms, and its marks are the means around their 10% and 90% points. Its count includes its share of the bonds, so a formally empty shell has one too.", "Energies are from the Fermi level, and states are counted down to −12 eV, or −17 for Sc 3d and Al 3p. A shell may have gaps between its marks, so its centre is a mean and needn't be a level. Weight in a distant band can pull a mark far out, and the centre too.", "Densities of states are of both spins, and are converged to about 5%, except beside narrow peaks and in dips. Those at the Fermi level are averaged over about 0.1 eV, so beside a steep edge they take in its tail.", "The rest of the states lies in shells that aren't named, such as most elements' outer s, or in no orbital, as between the atoms. Most metals' empty p shells aren't projected on, so their neighbours' counts and shares take in part of that weight.", "The d shell of Sc is wide enough to take in part of the neighbours' states, so its weight in the filled states and at the Fermi level can be too high.", "These states are calculated without spin–orbit coupling, which would split Au 5d."], "structure": {"cell": {"a": 7.204, "c": 7.366}, "sites": [["Sc", "6h", 0.0132, 0.4111, 0.25], ["Au", "2b", 0, 0, 0.25], ["Au", "4f", "1/3", "2/3", 0.5185], ["Al", "6g", 0.7408, 0, 0]], "relaxed_in": "r²SCAN", "starting_structure": "a calculated one from the Materials Project"}, "values": {"filled_shells": {"Sc 3d": {"electrons_per_atom": 1.8, "centre_eV": -2.19, "lower_mark_eV": -6.1, "upper_mark_eV": -0.3}, "Au 5d": {"electrons_per_atom": 9.5, "centre_eV": -5.68, "lower_mark_eV": -6.6, "upper_mark_eV": -4.6}, "Al 3p": {"electrons_per_atom": 2.6, "centre_eV": -3.09, "lower_mark_eV": -7.0, "upper_mark_eV": -0.6}}, "states_at_the_fermi_level_per_eV_per_atom": 0.4, "mean_states_per_eV_per_atom_in_ranges_from_the_fermi_level": {"−1.5 to 0 eV": 0.53, "−0.3 to 0 eV": 0.41, "0 to 0.3 eV": 0.25, "0 to 1.5 eV": 0.6}, "shares_at_the_fermi_level_percent": {"Sc 3d": 52, "Al 3p": 24, "Au 5d": 5, "the rest": 19}, "states_at_the_fermi_level_per_eV_per_atom_of_its_element": {"Sc 3d": 0.62, "Au 5d": 0.059, "Al 3p": 0.28}}, "ground_state": {"method": "r²SCAN", "program": "our DFT code", "energy_above_hull_meV_per_atom": 0, "magnetic_order": "none"}, "notes_on_the_results": {"notes": ["Within 1.5 eV of the Fermi level the density of states, per eV and atom and averaged over about 0.1 eV, is highest (1.08) at +1.10 eV. Within 1.5 eV of the Fermi level it is lowest (0.093) at +0.35 eV."]}, "run_times": {"this_property": ["Our DFT code, r²SCAN single point with density of states (18 atoms, 180 k-points, 1,089-point k-mesh for the density of states): 46 s on 16 vCPUs (AMD EPYC)."]}}